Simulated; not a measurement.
{"formula": "YZn5", "space_group": "P6/mmm", "property": "optical response and colour of a metal", "method": {"name": "r²SCAN", "program": "dft", "known_error": "In our tests on 21 metals, its reflectance near 633 nm missed the measured one by 4 percentage points in the median, but by 19 to 28 in copper, TiN and AuAl₂, and in an earlier test by 38 in VN."}, "notes": ["The spectrum is that of independent particles, without local fields or spin–orbit coupling. The free electrons' damping isn't calculated, but taken as 0.1 eV. The transitions between bands are smeared by 0.1 eV, and their lifetimes, which would smooth peaks and dips, are left out.", "A reflectance is a flat surface's at normal incidence, and the colour is that of its mirror reflection in daylight. They and ε are means over polarisations. The film is free-standing and has that mean ε, and the sunlight is AM1.5G. The sphere is far smaller than the wavelength, and a value for a range is a mean over photon energy. The dip is the lowest clear local minimum from 390 to 750 nm, and its place is only rough.", "The lowest plasmon is taken as the first energy at which ε₁ rises through zero with an ε₂ under 2, or under 5 if that zero is sharp. The strongest peak of energy loss can lie far higher. Over 8 eV ε₁ often grazes zero, so the plasmon can be many eV wide, and another zero could have counted. Its energy hasn't been tested against measurement."], "caution": "The crystal's structure or ground state is in some doubt; see the notes after the results.", "values": {"unscreened_plasma_energy_of_free_electrons_eV": 5.94, "least_unscreened_plasma_energy_over_polarisations_eV": 5.16, "polarisation_of_plasmon_and_onset": "across c", "lowest_plasmon_eV": 13.3, "interband_onset_eV": null, "reflectance_percent": {"450 nm": 52, "550 nm": 56, "633 nm": 63, "650 nm": 66}, "permittivity_at_633_nm": {"ε1": -9.8, "ε2": 16}, "dip_in_reflectance": {"wavelength_nm": 480, "reflectance_percent": 50}, "interband_ε2": {"0.5 eV": 55, "0.75 eV": 35, "1 eV": 31, "1.25 eV": 34, "1.5 eV": 30, "2 eV": 15, "3 eV": 19, "5 eV": 7.6}, "plasmonic_quality_−ε1/ε2_at_633_nm": 0.62, "colour_CIELAB": {"L*": 80, "a*": 3, "b*": 4, "C*": 5}, "sunlight_absorbed_by_an_opaque_piece_percent": 34, "daylight_through_a_10_nm_film_percent": 28, "width_of_hyperbolic_range_eV": 0.0, "absorption_of_a_small_sphere_in_water_um2_per_um3": {"400 to 700 nm": 15, "700 to 1350 nm": 3.8}, "mean_interband_ε2_from_800_to_2500_nm": 35}, "structure": {"cell": {"a": 4.219, "c": 6.671}, "sites": [["Y", "1a", 0, 0, 0], ["Zn", "1b", 0, 0, 0.5], ["Zn", "4h", "1/3", "2/3", 0.2943]], "relaxed_in": "r²SCAN", "starting_structure": "a calculated one from the Alexandria database"}, "ground_state": {"method": "r²SCAN", "program": "dft", "energy_above_hull_meV_per_atom": 65, "magnetic_order": "none"}, "notes_on_the_results": {"notes": ["The free electrons' plasma energy is 5.94 eV (6.3 across c and 5.2 along c). The plasmon is given for light polarised across c, where the crystal conducts best. That polarisation's ε₁ first rises through zero at 2.37 eV, but with an ε₂ of 17 that is too damped to count as a plasmon. The lowest zero that is sharp, or has little loss, is the plasmon at 13.30 eV.", "Up to 8 eV, the mean ε₂ of the transitions between bands has a local peak of 21 at 2.8 eV. For light polarised across c, the ε₂ of the transitions between bands is already over 1 at 0.3 eV, the lowest energy that is looked at, so no onset is given. A clear window, in which it stays under 1 just above the plasmon, is looked for only where the plasmon lies under 5 eV.", "At 633 nm, by axis, ε is −6.3 + 12i across c and −17 + 23i along c. Depending on the polarisation, it reflects 58% across c and 72% along c, a contrast of 13 points by the unrounded values.", "Between 0.5 and 5 eV, a small sphere of it in water absorbs with its most prominent peak at 2.56 eV, where its cross-section for each volume is 20 μm² per μm³ and ε is −3.4 + 8.3i for the polarisation that absorbs most. By 5 eV that cross-section has risen further, to 67. The sphere's plasmon needs ε₁ near −3.5 and a small ε₂.", "From 2.74 eV to 3.40 eV, ε₁ is negative for one polarisation and positive for another, and that is the widest of several such stretches. But to count as hyperbolic it has to be larger in size than ε₂ in both, and no such range is 0.05 eV wide. Within that stretch it comes nearest at 2.88 eV, where ε is −6.9 + 25i across c and 2.7 + 11i along c.", "The remaining notes are on the crystal's structure and ground state.", "The crystal's relaxation began in space group C2/m with 6 atoms in the primitive cell, and ended within 0.03 Å of the higher symmetry of space group P6/mmm.", "The crystal lies 65 meV per atom above another structure of this formula, one from the Materials Project in space group P6/mmm too but with its atoms arranged differently."]}, "run_times": {"this_property": ["r²SCAN single point with independent-particle optics (6 atoms, 600 k-points, 150-point k-mesh for the optics, 73 bands, k·p interpolation between the k-points): 1.8 min on 4 vCPUs (Intel Xeon)."]}}